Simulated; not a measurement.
{"formula": "CaGaF5", "space_group": "C2/c", "property": "spin–orbit splittings at the band edges", "method": {"name": "r²SCAN with spin–orbit coupling", "program": "dft", "known_error": "In our tests on 11 semiconductors with no atom heavier than tellurium, r²SCAN's split-off energies were typically 5% under the measured ones (in Carrier and Wei, arXiv:cond-mat/0403409), while its gaps are usually too narrow, and its spin splittings have had only one test against measurement (Sakano et al., arXiv:1205.3005)."}, "notes": ["The bands, and so the gap, were made self-consistent with spin–orbit coupling, with no atom moved.", "The crystal has an inversion, which with time reversal keeps every level twofold, so no band's spins are split.", "The remaining notes are on the crystal's structure and ground state.", "The gap of a halide in r²SCAN is typically 25 to 35% too narrow, by our tests."], "caution": "The crystal's structure or ground state is in some doubt; see the notes after the results.", "structure": {"cell": {"a": 8.915, "b": 6.408, "c": 7.56, "beta": 115.21}, "sites": [["Ca", "4e", 0, 0.4552, 0.25], ["Ga", "4a", 0, 0, 0], ["F", "4e", 0, 0.0739, 0.25], ["F", "8f", 0.0126, 0.2924, 0.9714], ["F", "8f", 0.2271, 0.0206, 0.6173]], "relaxed_in": "r²SCAN", "starting_structure": "a calculated one from the Open Quantum Materials Database"}, "values": {"r²SCAN_gap_without_the_coupling_eV": 6.97, "r²SCAN_gap_with_the_coupling_eV": 6.97, "valence_top_at": "Γ", "conduction_bottom_at": "Γ", "valence_spin_splitting_meV": 0, "valence_spin_splitting_coefficient_α_eV_Å": 0, "conduction_spin_splitting_meV": 0, "conduction_spin_splitting_coefficient_α_eV_Å": 0}, "ground_state": {"method": "r²SCAN", "program": "dft", "energy_above_hull_meV_per_atom": 0, "magnetic_order": "none"}, "notes_on_the_results": {"notes": ["Without the coupling, neither edge is a threefold level that lies clear of the other bands, so no split-off energy is given.", "The remaining notes are on the crystal's structure and ground state.", "The crystal's relaxation moved far from the starting structure."]}, "run_times": {"this_property": ["r²SCAN+SOC single point with band energies (14 atoms, 60 k-points, with a search for the band edges over many further k-points): 14 s on 16 vCPUs (AMD EPYC)."]}}